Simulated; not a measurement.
{"formula": "BeSiN2", "space_group": "Pna2_1", "property": "Seebeck coefficient against doping and temperature", "of": {"carriers": "electrons"}, "method": {"name": "Boltzmann equation at a constant relaxation time, on HSE06's bands with spin–orbit coupling, as our own script fitted them to its levels and r²SCAN's", "program": "The DFT code and BoltzTraP2 26.3.1", "known_error": "In our only tests with gaps over 1 eV in r²SCAN, on three oxides and TiCoSb, whose gaps reach 2.2 eV, it fell short of all 14 measured coefficients, typically by a third."}, "notes": ["BoltzTraP2 interpolated the bands from 269 k-points that symmetry leaves distinct, and misses further points near the edges by about 2 meV.", "Each mass is that of one parabolic band with as many electrons and the same conductivity or Seebeck coefficient.", "The values without an axis are for grains of all orientations side by side.", "While one sign of carrier conducts, the coefficient depends on how the relaxation time changes with energy, and not on its length. The second set of values has scattering in proportion to the density of states, which in doped crystals missed measurements by more, nearly always falling short, and sometimes had the wrong sign.", "Doping only moves the Fermi level in the static crystal's bands, which is crude at 10²¹ per cm³. Phonon drag and polarons are left out, and whether the crystal can be so doped or so heated isn't calculated.", "The remaining notes are on the crystal's structure and ground state.", "The gap in r²SCAN is typically 20 to 30% too narrow, by our tests."], "values": {"net_doping_per_cm3": [1e+18, 1e+19, 1e+20, 1e+21], "seebeck_coefficient_microvolt_per_K": {"300 K": [-456, -262, -98, -43], "600 K": [-548, -352, -169, -82], "900 K": [-613, -416, -229, -115]}, "seebeck_coefficient_with_scattering_by_density_of_states_microvolt_per_K": {"300 K": [-406, -216, -69, 15], "600 K": [-497, -301, -122, 4], "900 K": [-546, -349, -160, -16]}, "seebeck_coefficient_by_axis_microvolt_per_K": {"a": {"300 K": [-456, -262, -98, -40], "600 K": [-549, -352, -169, -77], "900 K": [-612, -415, -227, -109]}, "b": {"300 K": [-456, -262, -98, -46], "600 K": [-548, -351, -167, -87], "900 K": [-614, -417, -231, -124]}, "c": {"300 K": [-456, -262, -98, -43], "600 K": [-549, -352, -169, -82], "900 K": [-614, -417, -230, -114]}}, "conductivity_over_relaxation_time_1e18_per_ohm_m_s": {"300 K": [0.061, 0.6, 5.9, 52], "600 K": [0.059, 0.59, 5.8, 52], "900 K": [0.057, 0.57, 5.6, 50]}, "conductivity_over_relaxation_time_by_axis_1e18_per_ohm_m_s": {"a": {"300 K": [0.051, 0.51, 5.0, 43], "600 K": [0.05, 0.49, 4.9, 42], "900 K": [0.048, 0.48, 4.7, 40]}, "b": {"300 K": [0.049, 0.49, 4.8, 43], "600 K": [0.048, 0.48, 4.7, 42], "900 K": [0.046, 0.46, 4.6, 42]}, "c": {"300 K": [0.082, 0.81, 8.0, 71], "600 K": [0.08, 0.8, 7.8, 70], "900 K": [0.077, 0.77, 7.6, 68]}}, "fermi_level_above_the_conduction_band_bottom_eV": {"300 K": [-0.07, -0.01, 0.1, 0.41], "600 K": [-0.2, -0.08, 0.08, 0.39], "900 K": [-0.35, -0.17, 0.03, 0.36]}, "conductivity_mass_in_electron_masses": {"300 K": [0.47, 0.47, 0.48, 0.54], "600 K": [0.48, 0.48, 0.49, 0.55], "900 K": [0.49, 0.49, 0.5, 0.56]}, "seebeck_mass_in_electron_masses": {"300 K": [0.75, 0.75, 0.76, 1.4], "600 K": [0.77, 0.77, 0.78, 1.4], "900 K": [0.84, 0.85, 0.89, 1.4]}, "highest_power_factor_over_relaxation_time_1e10_W_per_m_K2_s": {"300 K": 9.8, "600 K": 35, "900 K": 67}, "doping_at_that_power_factor_per_cm3": {"300 K": 1e+21, "600 K": 1e+21, "900 K": 1e+21}, "seebeck_coefficient_at_that_power_factor_microvolt_per_K": {"300 K": -43, "600 K": -82, "900 K": -115}, "with_a_coefficient_of_at_least_100_microvolt_per_K": {"highest_power_factor_over_relaxation_time_1e10_W_per_m_K2_s": {"300 K": 5.9, "600 K": 19}, "doping_at_that_power_factor_per_cm3": {"300 K": 6e+19, "600 K": 3e+20}, "seebeck_coefficient_at_that_power_factor_microvolt_per_K": {"300 K": -128, "600 K": -101}}, "gap_of_these_bands_eV": 6.5}, "structure": {"cell": {"a": 4.971, "b": 5.741, "c": 4.673}, "sites": [["Be", "4a", 0.083, 0.1252, 0], ["Si", "4a", 0.0851, 0.625, -0.0003], ["N", "4a", 0.0847, 0.1281, 0.3795], ["N", "4a", 0.079, 0.6221, 0.374]], "relaxed_in": "r²SCAN", "starting_structure": "a measured one from the Crystallography Open Database"}, "ground_state": {"method": "r²SCAN", "program": "dft", "energy_above_hull_meV_per_atom": 0, "magnetic_order": "none"}, "notes_on_the_results": {"notes": ["The bands are r²SCAN's, corrected by a fit to HSE06's own levels at 55 k-points. Near the edges the fit misses a point that is left out of it by about 1 meV, on average.", "The bands have a gap of 6.50 eV, against a gap of 5.80 eV in r²SCAN with spin–orbit coupling.", "Within 0.3 eV of their bottom, the conduction bands have minima at a point near k = (0, 0.35, 0) (2 valleys). Here k is in the reciprocal axes of the conventional cell. Valleys with a barrier of under 15 meV between them count as one.", "The highest power factor is sought among the dopings of 10¹⁷ to 10²¹ per cm³ that give the coefficient the carriers' own sign, and leave the Fermi level within 0.5 eV of the gap. At 300, 600 and 900 K it is still rising at one of those limits. At 300 and 600 K its coefficient is under 100 μV/K in size, so the carriers' own conduction of heat would leave a poor thermoelectric."]}, "run_times": {"this_property": ["r²SCAN+SOC single point with band energies, 5 runs (16 atoms, 72 k-points): from 9 s (bands at 4 k-points) to 73 s (bands at 140 k-points) on 16 vCPUs, summing to 3.0 min.", "Gaussian-process model of a hybrid's correction to the bands, 3 runs: 2 to 4 s each on 4 vCPUs (AMD EPYC), summing to 9 s.", "HSE06+SOC single point with band energies, 2 runs (16 atoms, 54 k-points, light settings): 5.8 min (bands at 22 k-points) and 17 min (bands at 17 k-points) on 16 vCPUs.", "BoltzTraP2, band interpolation and Boltzmann transport (16 atoms, 20 bands, 269 irreducible k-points): 35 s on 4 vCPUs (AMD EPYC).", "BoltzTraP2, band interpolation and search for valleys (16 atoms, 20 bands, 269 irreducible k-points): 26 s on 4 vCPUs (AMD EPYC).", "Together these used 6.9 vCPU-hours."]}}